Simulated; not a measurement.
{"formula": "GdLuO3", "space_group": "Pnma", "property": "altermagnetism and spin splitting", "method": {"name": "r²SCAN", "program": "dft", "known_error": "Its classing of a given order agreed with a second analysis for all 137 antiferromagnets in our tests, so it is as sure as the calculated order and structure."}, "notes": ["The remaining notes are on the crystal's structure and ground state.", "The gap in r²SCAN is typically 20 to 30% too narrow, by our tests.", "r²SCAN can choose the wrong magnetic order, or give one to a crystal that really has none."], "caution": "Some of these results are doubtful; see the notes after them.", "values": {"is_altermagnet": false, "largest_spin_moment_within_a_sphere_μB": 6.85, "best_other_order_less_best_altermagnet_meV_per_magnetic_atom": -0.4}, "structure": {"cell": {"a": 5.905, "b": 8.263, "c": 5.632}, "sites": [["Gd", "4c", 0.0563, 0.25, 0.4805], ["Lu", "4a", 0, 0, 0], ["O", "4c", 0.4319, 0.25, 0.6406], ["O", "8d", 0.191, 0.5742, 0.6874]], "relaxed_in": "r²SCAN", "starting_structure": "a calculated one from the Materials Project"}, "ground_state": {"method": "r²SCAN", "program": "dft", "energy_above_hull_meV_per_atom": 46, "magnetic_order": "antiferromagnetic"}, "notes_on_the_results": {"notes": ["In the calculated order, spins are opposed in all of the Gd–Gd pairs at 3.93 Å and in all at 4.19 Å. The real crystal's pattern can be another.", "It isn't an altermagnet, since an inversion takes one spin's atoms to the other's, which makes the two spins' bands the same at every k-point. Of the orders that were searched, the best altermagnet lies within 0.5 meV per Gd of it, which is too close to rank. That compares the best order of each sort on the structure and k-points of the search's rougher runs, and so leaves out what each gains by relaxing.", "The remaining notes are on the crystal's structure and ground state.", "Another structure of this formula, one built by analogy with a form of GdErO₃, in space group C2, lies 35 meV per atom below the crystal."]}}